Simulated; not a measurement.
{"formula": "ScRuSn4", "space_group": "I4/mcm", "property": "plasma frequency and Fermi velocity", "method": {"name": "r²SCAN", "program": "The DFT code and BoltzTraP2 26.3.1", "known_error": "In our tests on 28 metals, its plasma frequencies missed the measured ones by 13% in the median and were mostly too high, most of all in the magnets Fe and FeSn, at 1.7 and 2.6 times the measured."}, "notes": ["BoltzTraP2 interpolated the bands from 520 irreducible k-points. The sums over the Fermi surface are at 300 K, without spin–orbit coupling. The plasma frequency is Drude's, unscreened. All electrons are taken to have one mean free path λ, which isn't calculated. Correlations that make electrons heavier are left out."], "values": {"plasma_frequency_eV": 2.38, "rms_fermi_velocity_1e5_m_per_s": 3.3, "resistivity_times_mean_free_path_1e-16_ohm_m2": 30.6, "lowest_plasma_frequency_eV": 2.26, "highest_plasma_frequency_eV": 2.61, "resistivity_times_mean_free_path_along_best_axis_1e-16_ohm_m2": 27.3, "resistivity_times_mean_free_path_along_worst_axis_1e-16_ohm_m2": 32.5}, "structure": {"cell": {"a": 6.674, "c": 11.968}, "sites": [["Sc", "4c", 0, 0, 0], ["Ru", "4a", 0, 0, 0.25], ["Sn", "16l", 0.1568, 0.6568, 0.1436]], "relaxed_in": "r²SCAN", "starting_structure": "a calculated one from the Alexandria database"}, "ground_state": {"method": "r²SCAN", "program": "dft", "energy_above_hull_meV_per_atom": 33, "magnetic_order": "none"}, "notes_on_the_results": {"notes": ["The plasma frequency is 2.26 eV in the ab plane and 2.61 along c, with a root mean square of 2.38. On their own k-mesh, these sums have 0.44 states per eV and atom at the Fermi level.", "The resistivity times λ is 32.5 × 10⁻¹⁶ Ω m² in the ab plane and 27.3 along c, with a harmonic mean of 30.6."]}, "run_times": {"this_property": ["r²SCAN single point with band energies (12 atoms, 200 k-points, bands at 38 k-points): 20 s on 4 vCPUs (AMD EPYC).", "r²SCAN single point with band energies, 6 runs (12 atoms, 200 k-points): from 10 s (bands at 84 k-points) to 33 s (bands at 320 k-points) on 16 vCPUs (AMD EPYC), summing to 2.5 min.", "BoltzTraP2, band interpolation and Boltzmann transport, 4 runs (12 atoms, 6 bands): from 3 s (38 irreducible k-points) to 4 s (520 irreducible k-points) on 4 vCPUs (AMD EPYC), summing to 13 s.", "Together these used 43 vCPU-minutes."]}}